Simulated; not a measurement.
{"formula": "KMnCl3", "space_group": "Pnma", "property": "refractive index and optical absorption", "method": {"name": "r²SCAN+U by independent particles, moved to HSE06's gap, without excitons, local fields, phonons or spin–orbit coupling", "program": "dft", "known_error": "We have no test on magnets, and in our tests on 54 other crystals with direct gaps over 1.2 eV, it missed the refractive index measured below the gap by 3% on average."}, "notes": ["In a magnet one shift for all transitions is crude, and those within an ion's own shell, which colour many such crystals, are missing.", "The onsets share the error of HSE06's gap. We have no test on such salts of divalent manganese, and in our tests on ten ionic halides without moments, to which it gave 4 to 6 eV, HSE06 was 1.1 to 2.6 eV narrower than the measured band gap.", "Coordinates of k are in the reciprocal axes of the conventional cell.", "The remaining notes are on the crystal's structure and ground state.", "In our tests on five chlorides and bromides, the gap in r²SCAN with a U was up to 1.5 eV too narrow.", "r²SCAN+U can choose the wrong magnetic order, or give one to a crystal that really has none."], "caution": "The crystal's structure or ground state is in some doubt; see the notes after the results.", "structure": {"cell": {"a": 7.136, "b": 9.994, "c": 6.98}, "sites": [["K", "4c", 0.0546, 0.25, 0.4852], ["Mn", "4a", 0, 0, 0], ["Cl", "4c", 0.4917, 0.25, 0.5687], ["Cl", "8d", 0.2068, 0.5349, 0.7055]], "relaxed_in": "r²SCAN+U (U = 1.7 eV on Mn)", "starting_structure": "a calculated one from the Materials Project"}, "values": {"refractive_index_at_long_wavelengths": 1.73, "electronic_permittivity": 2.98, "refractive_index_at_589_nm": 1.75, "refractive_index_at_589_nm_by_polarisation": {"along a": 1.75, "along b": 1.76, "along c": 1.75}, "birefringence_at_long_wavelengths": 0.003, "birefringence_at_589_nm": 0.003, "abbe_number": 39, "onset_of_direct_absorption_at_1_per_μm_eV": 5.76, "onset_above_band_gap_eV": 0.22, "onset_of_direct_absorption_at_10_per_μm_eV": 5.86, "direct_absorption_at_589_nm_per_μm": 0, "efficiency_of_an_ideal_solar_cell_0.5_μm_thick_by_direct_absorption_percent": 0.0}, "ground_state": {"method": "r²SCAN+U", "program": "dft", "energy_above_hull_meV_per_atom": 5, "magnetic_order": "antiferromagnetic"}, "notes_on_the_results": {"notes": ["Every transition is moved up by 0.87 eV, which makes the least direct gap 5.70 eV, as in HSE06. The band gap in HSE06 is 5.54 eV, and without phonons nothing is absorbed between the two.", "The transition across r²SCAN+U's least direct gap, at the zone-boundary point k = (0.5, 0, 0.5), is forbidden or nearly so: its Kane energy 2|p|²/m is under 0.01 eV. The first transition at that point whose mean Kane energy is 1 eV or more lies 0.76 eV higher.", "The polarisations' onsets lie close together: their spread, from where one reaches 1 per μm to where all do, is 0.01 eV.", "Up to 13 eV, the mean ε₂, smoothed, has peaks of 1.5 at 6.0 eV, 3.4 at 6.7 eV, 3.2 at 8.7 eV and 4.2 at 10.4 eV.", "The remaining notes are on the crystal's structure and ground state.", "The crystal lies 5 meV per atom above another structure of this formula, one from the Materials Project in space group Pnma too but with its atoms arranged differently."]}, "run_times": {"this_property": ["HSE06 single point with band energies (20 atoms, 18 k-points, bands at 7 k-points, spin-polarised): 97 s on 16 vCPUs (AMD EPYC).", "r²SCAN+U single point with independent-particle optics, 2 runs (20 atoms, 72 k-points, spin-polarised): 79 s (1 k-point for the optics, 72 empty bands) and 24 min (111 empty bands) on 16 vCPUs (AMD EPYC).", "Together these used 7.2 vCPU-hours."]}}